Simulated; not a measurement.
{"formula": "La3AsO3", "space_group": "C2/m", "property": "effective masses", "method": {"name": "r²SCAN without spin–orbit coupling or phonons, as the bare bands' conductivity masses, averaged over each edge's carriers at 300 K", "program": "The DFT code and BoltzTraP2 26.3.1", "known_error": "In our tests against HSE06 with spin–orbit coupling, r²SCAN's mean masses were 8% off for the electrons of 12 semiconductors and 13% off for the holes of nine, which were mostly too light."}, "notes": ["A carrier's mass is the harmonic mean over directions.", "The distance to the next band is the least at one k-point, among the states within 0.1 eV of the edge.", "Coordinates of k are in the reciprocal axes of the conventional cell.", "The remaining notes are on the crystal's structure and ground state.", "The gap in r²SCAN is typically 20 to 30% too narrow, by our tests."], "values": {"electron_mass_mₑ": 1.4, "electron_masses_by_direction_mₑ": {"at 3° from the normal to the ab plane": 0.89, "at 3° from a": 1.6, "along b": 2.3}, "electron_density_of_states_mass_mₑ": 1.4, "effective_density_of_conduction_states_at_300_K_per_cm3": 4.1e+19, "conduction_bottom_at": "zone-boundary point k = (1, 0, 0)", "distance_to_the_next_conduction_band_eV": 0.02, "hole_mass_mₑ": 0.52, "hole_masses_by_direction_mₑ": {"along b": 0.18, "along c": 8.1, "normal to the bc plane": 14}, "hole_density_of_states_mass_mₑ": 1.9, "effective_density_of_valence_states_at_300_K_per_cm3": 6.6e+19, "valence_top_at": "Γ", "distance_to_the_next_valence_band_eV": 0.04}, "structure": {"cell": {"a": 13.771, "b": 4.002, "c": 12.224, "beta": 118.62}, "sites": [["La", "4i", 0.1158, 0, 0.4491], ["La", "4i", 0.1271, 0, 0.8874], ["La", "4i", 0.3405, 0, 0.7902], ["As", "4i", 0.3749, 0, 0.317], ["O", "4i", 0.0657, 0, 0.2082], ["O", "4i", 0.3114, 0, 0.587], ["O", "4i", 0.3384, 0, 0.9902]], "relaxed_in": "r²SCAN", "starting_structure": "a calculated one from the Open Quantum Materials Database"}, "ground_state": {"method": "r²SCAN", "program": "dft", "energy_above_hull_meV_per_atom": 26, "magnetic_order": "none"}, "run_times": {"this_property": ["r²SCAN single point with band energies, 6 runs (14 atoms, 36 k-points): from 9 s (bands at 53 k-points) to 47 s (bands at 240 k-points) on 16 vCPUs, summing to 2.5 min.", "BoltzTraP2, band interpolation and Boltzmann transport (14 atoms, 5 bands, 698 irreducible k-points): 25 s on 4 vCPUs (AMD EPYC).", "Together these used 42 vCPU-minutes."]}}